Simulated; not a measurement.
{"material": "amorphous Ti₉₁Ta₉ oxide", "nominal_atomic_percent": {"O": 67.16, "Ta": 2.96, "Ti": 29.89}, "how_its_cells_were_made": "The learned potential PET-MAD-S 1.6 cooled 6 melts of about 99 atoms (starting temperature 2800 to 3200 K) at 62 to 70 K/ps, with its pressure corrected to DFT's, to 45% of their starting temperature, and then to 300 K in a few ps. VASP, in r²SCAN+rVV10 without spin, then relaxed each glass's atoms and volume at 0 K. Springs kept the hot anions from pairing. So fast a quench leaves more disorder than a real glass has, and the composition may really crystallise or unmix.", "cell": "Number 4 of 6. One cell's values scatter about the glass's.", "atoms_in_the_cell": {"O": 68, "Ta": 4, "Ti": 29}, "structure": {"method": "A learned potential's quench, last relaxed in r²SCAN+rVV10 by our DFT code.", "cubic_cell_side_angstrom": 10.554, "positions_angstrom": {"O": [[5.97, 6.62, 6.58], [4.85, 4.54, 8.49], [0.7, 5.99, 2.66], [7.03, 5.4, 8.64], [9.28, 2.4, 6.14], [5.03, 8.89, 6.6], [3.83, 6.29, 5.13], [3.37, 9.73, 0.6], [10.37, 8.29, 4.29], [5.48, 8.14, 1.09], [5.11, 5.7, 0.19], [10.26, 6.62, 9.39], [1.68, 3.59, 1.69], [9.24, 4.33, 3.95], [1.91, 9.66, 3.0], [3.29, 0.55, 6.41], [9.91, 10.5, 2.87], [1.25, 8.55, 9.38], [8.14, 6.75, 3.4], [0.63, 0.1, 0.46], [5.88, 0.27, 10.17], [4.39, 3.89, 6.26], [6.42, 8.6, 9.1], [7.34, 1.83, 3.31], [5.72, 7.07, 3.21], [6.93, 2.9, 7.03], [8.18, 5.21, 6.5], [10.4, 9.24, 7.14], [2.41, 8.43, 6.21], [4.76, 2.77, 3.77], [4.89, 10.24, 3.43], [3.16, 7.22, 0.18], [2.56, 1.45, 2.79], [8.52, 0.07, 5.23], [0.23, 2.44, 3.52], [7.71, 6.56, 0.52], [6.96, 4.44, 1.86], [7.1, 10.23, 7.51], [1.83, 2.76, 6.51], [10.33, 4.57, 7.63], [6.25, 4.82, 4.87], [2.5, 3.69, 8.6], [4.65, 1.54, 1.54], [2.58, 3.91, 3.99], [8.95, 9.19, 9.91], [3.79, 3.49, 0.35], [0.87, 0.39, 5.26], [1.8, 5.3, 10.24], [8.4, 1.36, 8.58], [4.24, 4.94, 2.52], [7.5, 8.28, 5.37], [8.43, 0.74, 0.43], [0.69, 4.83, 5.34], [6.55, 2.95, 10.25], [6.0, 0.99, 5.71], [8.74, 4.36, 9.83], [8.1, 9.08, 2.26], [2.6, 5.96, 7.52], [4.64, 1.69, 8.28], [8.5, 7.45, 7.82], [1.48, 0.48, 8.15], [9.2, 2.95, 1.44], [0.31, 8.13, 1.29], [3.79, 9.8, 8.74], [0.24, 2.59, 9.83], [2.88, 7.39, 2.81], [2.72, 1.57, 9.94], [4.33, 7.22, 8.58]], "Ta": [[8.99, 2.51, 10.13], [0.8, 4.25, 3.43], [6.14, 4.55, 7.0], [4.27, 6.7, 1.82]], "Ti": [[2.09, 10.37, 9.89], [3.5, 10.46, 2.31], [1.46, 9.94, 6.59], [7.2, 7.53, 1.91], [0.9, 0.76, 3.53], [3.66, 5.57, 9.26], [1.86, 3.4, 10.41], [7.44, 10.35, 9.43], [4.27, 4.56, 4.62], [6.79, 4.96, 0.05], [2.74, 1.9, 7.84], [4.87, 0.16, 7.08], [4.65, 8.63, 9.85], [7.87, 1.27, 6.59], [1.17, 7.09, 10.51], [1.04, 7.85, 2.99], [9.62, 10.02, 1.1], [3.57, 3.07, 2.22], [1.55, 4.46, 7.08], [3.75, 7.31, 6.63], [9.5, 4.12, 5.82], [9.95, 8.36, 8.61], [8.79, 9.22, 4.18], [5.02, 2.0, 10.25], [8.1, 3.4, 2.76], [6.75, 8.22, 7.2], [6.83, 6.61, 4.61], [5.73, 1.27, 3.9], [8.86, 5.63, 8.37]]}}, "density": {"method": "The volume that VASP's r²SCAN+rVV10 gave after the learned potential's quench.", "known_error": "It was 4% from the measured density (root mean square) in 45 oxide glasses and dense films.", "g_per_cm3": 4.52}, "thermal_conductivity": {"method": "Calculated by the harmonic theory of Allen and Feldman, in r²SCAN+rVV10 without spin, by our plane-wave PAW DFT code. That relaxed the cell's atoms again at its volume, to 0.003 eV/Å, and found its force constants by perturbation theory, at 500 eV and Γ. They were interpolated to 4×4×4 wavevectors, with the long-ranged forces of the Born charges. A mode's diffusivity sums its couplings to the others by the heat flux, and we gave that sum's delta function a Gaussian's standard deviation of 1.2 meV, which is four spacings of the lower half of the modes. The modes have Bose–Einstein statistics, and the structure is frozen at every temperature. Anharmonicity, the long free paths of sound waves, any electrons' heat and a film's interfaces are left out.", "known_error": "It usually reads low, and it failed its check on films. For about 55 bulk oxide glasses at room temperature, it gave a median 0.8 of the measured value, and 0.65 to 1.1 for eight in ten. About a quarter of those were measured as diffusivities, which we multiplied by our own heat capacities. For 19 oxide and nitride films the median was 0.8 too, but that range was 0.5 to 1.6, and it predicted the changes between one laboratory's films no better than assuming none. In–Zn and In–Ga–Zn oxides read 0.45 to 0.75, and no oxide of Hf or Zr could be checked. Other temperatures are nearly unchecked, and the cold values can be much lower still, as Si₃N₄'s was at 100 K.", "at_300_k_w_per_m_k": 1.04, "along_x_y_and_z_at_300_k_w_per_m_k": [0.988, 1.14, 1.0], "by_temperature_w_per_m_k": {"100 K": 0.466, "150 K": 0.686, "200 K": 0.846, "250 K": 0.962, "300 K": 1.04, "400 K": 1.15, "500 K": 1.21, "600 K": 1.25}}, "dielectric_response": {"method": "Perturbation theory in r²SCAN+rVV10 by our DFT code, on a shifted 2×2×2 mesh, with the ions' part from the harmonic modes at Γ. One soft mode can dominate that part in a cell.", "known_error": "These weren't themselves checked against measurements. In 356 oxide cells both constants were a median 2% above those of a method in VASP, whose static constant erred by about 25% against measured oxides. That one was 1.6 to 1.8 times too high for five of nine films with much La or Zr, and only 0.4 to 0.6 of the four highest measured constants, those of Nb₂O₅, SrTa₂O₆, LaLuO₃ and a bismuth borate.", "electronic_dielectric_constant": 5.44, "static_dielectric_constant": 33.6, "mean_born_charges_e": {"O": -2.64, "Ta": 6.64, "Ti": 5.27}}, "run_times": ["r²SCAN+rVV10 relaxation, perturbation theory with a field and Allen–Feldman sums in our DFT code (101 atoms): 608 s on 16 vCPUs (AMD EPYC)."]}